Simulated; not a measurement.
{"title": "First ligand exchange, on hydroxylated monoclinic HfO₂(-111), with 2.3 terminal OH and 2.3 bridging OH per nm²: SnBr₄ binds at O–H and loses Br as HBr", "sort": "first ligand exchange", "process": "Steps of this sort occur in a precursor's half-cycle of atomic layer deposition. These molecules and this surface are one of many combinations that were calculated for comparison, and need not be a working process.", "equation": "O–H* + SnBr₄ → O–SnBr₃* + HBr", "notation": "A star marks what is bound to the surface.", "surface": "hydroxylated monoclinic HfO₂(-111), with 2.3 terminal OH and 2.3 bridging OH per nm²", "molecules": ["SnBr₄, tin tetrabromide", "HBr, hydrogen bromide"], "series": [{"series": "on several surfaces: SnBr₄ binds at X–H and loses Br as HBr", "what_changes": "the surface", "here": "hydroxylated monoclinic HfO₂(-111), with 2.3 terminal OH and 2.3 bridging OH per nm²"}, {"series": "on hydroxylated monoclinic HfO₂(-111), with 2.3 terminal OH and 2.3 bridging OH per nm²: MBr₄ binds at O–H and loses Br as HBr", "what_changes": "the central atom M", "here": "Sn"}, {"series": "on hydroxylated monoclinic HfO₂(-111), with 2.3 terminal OH and 2.3 bridging OH per nm²: SnL₄ binds at O–H and loses L as HL", "what_changes": "the ligand L", "here": "Br"}], "method": {"slab": "The slab was cut from the bulk crystal, with 3 trilayers, of which the lowest is held. Water was split on it, at places that were sought with the learned potential PET-MAD and ranked in r²SCAN+rVV10. Its back has the same ending, which is held too. The cell has r²SCAN+rVV10's own lattice constants. A terminal OH can lean over to bridge two Hf at almost no change of energy, so an adsorbate can move it. On the like face of ZrO₂ every OH is bridging. For this record DFT relaxed all but the 45 held atoms of the slab's 126 (Hf₃₆H₁₂O₇₈), in a periodic cell of 11.87 by 12.09 Å at 114° (1.31 nm²) that is 27.5 Å high. Any DFT that went into making the slab beforehand, as for its lattice constants, was done in our DFT code, another plane-wave PAW code.", "dft": "Plane-wave PAW DFT in VASP 6.6.1, with a cutoff of 500 eV, the Γ point alone, Gaussian smearing of 0.01 eV and a dipole correction. Each gas is one molecule in a box, at the same cutoff. The PAW datasets are VASP's Br_GW, H_GW, Hf_sv_GW, O_GW_new and Sn_d, whose projectors are applied in real space on slabs. Structures were converged on r²SCAN+rVV10's own forces, to 0.03 eV/Å unless a doubt says otherwise, by our optimiser, in which a learned potential only chooses the next point. Each energy is then a single point from a fresh start, with its total moment held at a whole number. Where a closed shell on a slab had orbitals that polarise easily, or a narrow gap, a start with opposed moments was tried too, and a triplet if that won, if the gap was narrow or, in r²SCAN+rVV10, if one atom had filled and empty levels close together. A molecule with a small gap was tried at other total moments. Other methods began from r²SCAN+rVV10's moments, and on a slab kept an open shell's total. The lowest state is given, and that search can miss a lower one. The values in HSE06-D3(BJ), rev-vdW-DF2 and RPBE are such single points on r²SCAN+rVV10's structures, and not those methods' own minima or saddles. RPBE has no dispersion term, so can put a state that dispersion binds, as it does a large adsorbed molecule, far too high. Short launches in RPBE start each run, seed its spins, and print the charges of r²SCAN+rVV10's orbitals, which they then hold still. Their energies and forces, of which VASP can warn, aren't used.", "search": "Paths were searched with the potential PET-MAD (PET-MAD-S 1.6, learned from r²SCAN without spin), with D3(BJ) added. From 26 choices of reacting atoms it relaxed 194 poses with the bonds half made, tried to climb from 33 of them to saddles, and drove the bonds from 20 other starts, and found 12 paths, repeats included. The choices were of these sorts: at an OH bonded to one Hf, with that group's own hydrogen; at an OH bonded to two Hf, with that group's own hydrogen; at an OH bonded to two Hf, with the proton of a neighbour, an OH bonded to one Hf; at an OH bonded to one Hf, with the proton of a neighbour, an OH bonded to two Hf; at an O atom bonded to three Hf, with the proton of a neighbour, an OH bonded to two Hf; at an O atom bonded to three Hf, with the proton of a neighbour, an OH bonded to one Hf; at an OH bonded to one Hf, with that group's own hydrogen, from a start that also touches an O atom bonded to three Hf; at an OH bonded to two Hf, with that group's own hydrogen, from a start that also touches an OH bonded to one Hf; and 2 more. A second learned potential made 154 further searches for saddles and relaxed 200 poses of the adsorbed gas. 4 of the lowest paths were then tried in DFT. The record gives one that runs downhill from the gas if there is one, and otherwise the lowest, preferring those without side reactions. Each saddle has a negative curvature in DFT, and was followed down on both sides. A lower path, or another reaction altogether, may exist. Any barrier between the gas and the path's start wasn't searched for in DFT.", "zero_point_terms": "They are harmonic, from the vibrations of 12 atoms at and around the reacting bonds, with all the others held. Each is for r²SCAN+rVV10's own states, and needn't suit a method whose value is between others. DFT's are from central differences of 0.03 Å, which soften the turning of an X–H, so that a free H₂'s or HF's reads up to about 200i cm⁻¹. "}, "known_errors": ["This sort of step missed our check against measurements. Against 4 measured apparent activation energies, of silanes with silica's OH and of water with Al–CH₃, with zero-point terms added, r²SCAN+rVV10 was off by 0.27 eV on average (31% of their mean size), and too low in 2. On the same structures the error was 0.26 eV (30%) in HSE06-D3(BJ), 0.28 eV (33%) in rev-vdW-DF2, 0.48 eV (56%) in RPBE. Of 5 differences over 0.3 eV between those cases, r²SCAN+rVV10 had the right sign in 3, and was off by 0.45 eV (55%) on average. One reference was measured in supercritical CO₂, and one is our slope through two measured rates. No barrier of a metal precursor, or on a nitride, was checked. As a rough test of energies, one molecule's ligand exchanges in r²SCAN+rVV10 released this share of a whole cycle's measured heat, which includes the film's condensation: 72% for Al₂O₃. These checks, and any counts of repeated searches, are from calculations in our DFT code, another code. On our DFT code's structures for 81 cases, VASP's barriers and energies differed from that code's by a mean 0.016 eV in r²SCAN+rVV10 (1.4% of their mean size), by 0.009 eV or less in HSE06-D3(BJ) and RPBE (under 1%), and by 0.031 eV in rev-vdW-DF2 (3%). In the 38 quickest of 64 cases that were repeated whole, r²SCAN+rVV10's values differed by a median 0.013 eV (1%). But three of those searches ended with another path or site, and had values up to fourfold, or 1.5 eV, apart.", "In 97 random steps of this kind, searched with one potential, a second search with twice the tries found a path more than 0.1 eV lower, or one with no barrier, in 16, where barriers averaged 0.9 eV. Three slower ones hadn't ended, and neither search can find a mechanism that wasn't among its routes.", "In our DFT code, a finer k-mesh moved barriers and reaction energies by under 0.01 eV on average (under 1%), and by 0.17 eV at most.", "Energies are electronic ones, extrapolated to no smearing, with no zero-point, thermal or entropy terms and no spin–orbit coupling. They hold for this slab and coverage, and the slab's size wasn't varied for this case."], "doubts": ["Some of these results are doubtful; see the notes after them."], "reacting_bonds": {"site_and_mechanism": "at an OH bonded to two Hf, with that group's own hydrogen, from a start that also touches an O atom bonded to three Hf", "bonds_to_form": ["H118–Br128", "Sn127–O115"], "bonds_to_break": ["O115–H118"], "pairs_that_the_search_drew_together": ["Sn127–O95"], "bonds_free_to_break_or_stay": ["Sn127–Br128"]}, "outcome": "Two saddles were found on the path. The path's largest rise is from intermediate 1 to the products apart.", "values": [{"quantity": "barrier", "definition": "The energy of saddle 2 less that of intermediate 1. It's the path's largest rise from a minimum to a later saddle. In RPBE, another of the path's saddles or minima gives a larger value, which is the one given.", "eV": {"r²SCAN+rVV10": 1.16, "HSE06-D3(BJ)": 1.2, "rev-vdW-DF2": 1.03, "RPBE": 1.36}, "agreement": "The slab's 3 methods with dispersion span 0.17 eV, or 15% of r²SCAN+rVV10's value.", "zero_point_term_to_add_eV": {"r²SCAN+rVV10": -0.13}}, {"quantity": "saddle's energy from the gas", "definition": "The energy of saddle 1 less that of the reactants apart. It's negative where the saddle lies below the gas's level. In RPBE, another of the path's saddles or minima gives a larger value, which is the one given.", "eV": {"r²SCAN+rVV10": -0.76, "HSE06-D3(BJ)": -0.95, "rev-vdW-DF2": -0.44, "RPBE": 1.44}, "agreement": "The slab's 3 methods with dispersion agree on the sign, and span 0.51 eV, or 67% of r²SCAN+rVV10's value. RPBE, without dispersion, has the opposite sign to r²SCAN+rVV10.", "zero_point_term_to_add_eV": {"r²SCAN+rVV10": -0.04}}, {"quantity": "reverse barrier, out of an earlier well", "definition": "The energy of saddle 1 less that of intermediate 1. It's the largest such rise on the way back from the path's end. Intermediate 1 comes before the step's own change is complete, and from the path's end back to it the largest rise is only 0.26 eV in r²SCAN+rVV10.", "eV": {"r²SCAN+rVV10": 1.29, "HSE06-D3(BJ)": 1.35, "rev-vdW-DF2": 1.11, "RPBE": 0.89}, "agreement": "The slab's 3 methods with dispersion span 0.24 eV, or 19% of r²SCAN+rVV10's value.", "zero_point_term_to_add_eV": {"r²SCAN+rVV10": -0.06}}, {"quantity": "largest rise", "definition": "Each method's own largest rise from one state to a later one, between the reactants and the products, among the states that it calculated. In r²SCAN+rVV10 it's from intermediate 1 to the products apart.", "eV": {"r²SCAN+rVV10": 1.53, "HSE06-D3(BJ)": 1.62, "rev-vdW-DF2": 1.35, "RPBE": 1.44}, "agreement": "The slab's 3 methods with dispersion span 0.27 eV, or 18% of r²SCAN+rVV10's value.", "zero_point_term_to_add_eV": {"r²SCAN+rVV10": -0.17}}, {"quantity": "adsorption energy", "definition": "The energy of the path's start less that of the reactants apart. It's negative where the gas binds, before it reacts. Only places near the reacting sites were searched.", "eV": {"r²SCAN+rVV10": -1.73, "HSE06-D3(BJ)": -1.96, "rev-vdW-DF2": -1.42, "RPBE": 0.08}, "agreement": "The slab's 3 methods with dispersion agree on the sign, and span 0.54 eV, or 31% of r²SCAN+rVV10's value. RPBE, without dispersion, has the opposite sign to r²SCAN+rVV10.", "zero_point_term_to_add_eV": {"r²SCAN+rVV10": 0.01}}, {"quantity": "reaction energy", "definition": "The energy of the products apart less that of the reactants apart. It's negative where the step releases energy. The surface after was relaxed from this path's end, and may not be in its lowest form.", "eV": {"r²SCAN+rVV10": -0.51, "HSE06-D3(BJ)": -0.68, "rev-vdW-DF2": -0.21, "RPBE": 1.16}, "agreement": "The slab's 3 methods with dispersion agree on the sign, and span 0.47 eV, or 92% of r²SCAN+rVV10's value. RPBE, without dispersion, has the opposite sign to r²SCAN+rVV10.", "zero_point_term_to_add_eV": {"r²SCAN+rVV10": -0.14}}, {"quantity": "reaction energy to the lowest product found", "definition": "The same equation's energy, to the lowest product of a separate search over sites and conformers, which a learned potential proposed and DFT relaxed. No path to that product was calculated. This case's series take this value. Its route or site, before it relaxed: at an OH bonded to one Hf, with that group's own hydrogen. In it O121 is bonded to Sn127 and Hf97; Sn127 is bonded to O121, O109, Br131, Br130 and Br128.", "eV": {"r²SCAN+rVV10": -0.61, "HSE06-D3(BJ)": -0.81, "rev-vdW-DF2": -0.38, "RPBE": 0.81}, "agreement": "The slab's 3 methods with dispersion agree on the sign, and span 0.43 eV, or 70% of r²SCAN+rVV10's value. RPBE, without dispersion, has the opposite sign to r²SCAN+rVV10."}, {"quantity": "reaction energy before anything leaves", "definition": "The energy of the path's end less that of the reactants apart.", "eV": {"r²SCAN+rVV10": -1.14, "HSE06-D3(BJ)": -1.36, "rev-vdW-DF2": -0.77, "RPBE": 1.15}, "agreement": "The slab's 3 methods with dispersion agree on the sign, and span 0.59 eV, or 52% of r²SCAN+rVV10's value. RPBE, without dispersion, has the opposite sign to r²SCAN+rVV10.", "zero_point_term_to_add_eV": {"r²SCAN+rVV10": -0.1}}, {"quantity": "desorption energy of what leaves", "definition": "The energy of the products apart less that of the path's end. It includes the surface's relaxation afterwards, and no barrier to it was searched for.", "eV": {"r²SCAN+rVV10": 0.63, "HSE06-D3(BJ)": 0.68, "rev-vdW-DF2": 0.56, "RPBE": 0.01}, "agreement": "The slab's 3 methods with dispersion agree on the sign, and span 0.12 eV, or 19% of r²SCAN+rVV10's value.", "zero_point_term_to_add_eV": {"r²SCAN+rVV10": -0.04}}], "rate_constants": {"about": "log₁₀ of rates in s⁻¹ over one saddle at one site, by harmonic transition-state theory. Each takes its method's energies, and r²SCAN+rVV10's quantum vibrations of the atoms that the zero-point terms cover, with those under 50 cm⁻¹ raised to that. The spread is that of the methods with dispersion. It isn't the whole error, since tunnelling, other paths, anharmonic motion and the other atoms' entropy are left out. None is given where a barrier is too low for the theory, or from a molecule that the method binds by under 3kT. They haven't been checked against measurements, and aren't rates of growth or etching.", "tables": [{"of": "From the gas over saddle 1. It's for a free site and an ideal gas at 1 Torr, and holds while adsorbed molecules mostly desorb again. None is given where they would mostly fill the site. In RPBE another saddle or minimum gives a larger rise, so there the step is probably slower. The products lie above this saddle, so the whole step can be far slower.", "rates": [{"celsius": 300, "log10_per_second": {"r²SCAN+rVV10": null, "HSE06-D3(BJ)": null, "rev-vdW-DF2": 3.2, "RPBE": -12.5}}, {"celsius": 400, "log10_per_second": {"r²SCAN+rVV10": null, "HSE06-D3(BJ)": null, "rev-vdW-DF2": 2.8, "RPBE": -10.7}}]}, {"of": "From intermediate 1 over saddle 2. In RPBE another saddle or minimum gives a larger rise, so there the step is probably slower. The products lie above this saddle, so the whole step can be far slower.", "rates": [{"celsius": 100, "log10_per_second": {"r²SCAN+rVV10": -1.2, "HSE06-D3(BJ)": -1.7, "rev-vdW-DF2": 0.5, "RPBE": null}, "spread_in_decades": 2.2}, {"celsius": 200, "log10_per_second": {"r²SCAN+rVV10": 1.8, "HSE06-D3(BJ)": 1.4, "rev-vdW-DF2": 3.1, "RPBE": null}, "spread_in_decades": 1.7}, {"celsius": 300, "log10_per_second": {"r²SCAN+rVV10": 3.7, "HSE06-D3(BJ)": 3.4, "rev-vdW-DF2": 4.9, "RPBE": null}, "spread_in_decades": 1.5}, {"celsius": 400, "log10_per_second": {"r²SCAN+rVV10": 5.1, "HSE06-D3(BJ)": 4.8, "rev-vdW-DF2": 6.1, "RPBE": null}, "spread_in_decades": 1.3}]}, {"of": "Backwards from intermediate 1 over saddle 1.", "rates": [{"celsius": 100, "log10_per_second": {"r²SCAN+rVV10": -3.9, "HSE06-D3(BJ)": -4.7, "rev-vdW-DF2": -1.5, "RPBE": 1.5}, "spread_in_decades": 3.2}, {"celsius": 200, "log10_per_second": {"r²SCAN+rVV10": -0.3, "HSE06-D3(BJ)": -1.0, "rev-vdW-DF2": 1.5, "RPBE": 3.9}, "spread_in_decades": 2.5}, {"celsius": 300, "log10_per_second": {"r²SCAN+rVV10": 1.9, "HSE06-D3(BJ)": 1.4, "rev-vdW-DF2": 3.5, "RPBE": 5.4}, "spread_in_decades": 2.1}, {"celsius": 400, "log10_per_second": {"r²SCAN+rVV10": 3.5, "HSE06-D3(BJ)": 3.1, "rev-vdW-DF2": 4.9, "RPBE": 6.5}, "spread_in_decades": 1.8}]}]}, "notes": ["HSE06-D3(BJ)'s exact exchange is on VASP's coarser grid (PRECFOCK = Fast). "], "states": {"about": "All of these are r²SCAN+rVV10's, unless a key names another method. An atom's number is its place in the cell, and a bonded neighbour is any atom within about 1.3 times the sum of the covalent radii, which at a saddle can be a mere contact. Energies count from the surface before the step, with any arriving gas far away. An imaginary wavenumber is from DFT's curvature along a direction that the optimiser's model gave, so its size is roughly a lower limit. Stiff vibrations are the harmonic ones above 1300 cm⁻¹, of the atoms around the reacting bonds alone. A slab's gap and edges are those of the whole thin slab at its k-points, surface states and underside included, so they aren't the material's own. Where a molecule has no bound empty level, its LUMO is a state of its box. The dipole is the whole cell's, and is positive where its positive end is on top. Bader's charges are from VASP's smooth valence density, in basins that critic2 found, and in tests lay up to 0.23 e from those of our DFT code (about 6% of Si's, and 10% of H's). ", "in_order": [{"state": "the surface before the step", "is": "a minimum", "lengths_Å": {"O115–H118": 1.0}, "stiff_vibrations_per_cm": [3112], "bonded_neighbours_Å": {"O95": "Hf108 2.05, Hf97 2.07, Hf101 2.13", "O115": "H118 1.00, Hf108 2.12, Hf92 2.16", "H118": "O115 1.00"}, "bader_charges_e": {"O95": -1.3, "O115": -1.34, "H118": 0.68}, "gap_eV": {"r²SCAN+rVV10": 4.84, "HSE06-D3(BJ)": 5.93}, "band_edges_from_the_vacuum_eV": {"r²SCAN+rVV10": {"highest_filled": -7.02, "lowest_empty": -2.18}, "HSE06-D3(BJ)": {"highest_filled": -7.75, "lowest_empty": -1.82}}, "dipole_e_Å": 0.01}, {"state": "the arriving gas", "is": "a molecule of SnBr₄", "lengths_Å": {"Sn127–Br128": 2.45}, "bonded_neighbours_Å": {"Sn127": "Br129 2.45, Br128 2.45, Br130 2.45, Br131 2.45", "Br128": "Sn127 2.45"}, "bader_charges_e": {"Sn127": 1.71, "Br128": -0.43}, "homo_lumo_gap_eV": {"r²SCAN+rVV10": 3.81, "HSE06-D3(BJ)": 4.63}}, {"state": "the path's start", "is": "a minimum", "energy_eV": -1.73, "lengths_Å": {"H118–Br128": 2.49, "Sn127–O115": 3.42, "O115–H118": 0.97, "Sn127–O95": 3.48, "Sn127–Br128": 2.56}, "stiff_vibrations_per_cm": [3699], "bonded_neighbours_Å": {"O95": "Hf97 2.04, Hf108 2.09, Hf101 2.17", "O115": "H118 0.97, Hf92 2.09, Hf108 2.16", "H118": "O115 0.97", "Sn127": "O121 2.06, Br129 2.48, Br128 2.56, Br131 2.59, Br130 2.60", "Br128": "Sn127 2.56"}, "bader_charges_e": {"O95": -1.31, "O115": -1.35, "H118": 0.66, "Sn127": 1.9, "Br128": -0.51, "sum over the atoms from the gas": -0.06}, "gap_eV": {"r²SCAN+rVV10": 2.92, "HSE06-D3(BJ)": 3.79}, "dipole_e_Å": -0.32, "other_bonds_since_the_reactants": "Hf101–Br130, Hf108–Br131 and O121–Sn127 formed"}, {"state": "saddle 1", "is": "a saddle", "energy_eV": -0.76, "lengths_Å": {"H118–Br128": 1.92, "Sn127–O115": 2.21, "O115–H118": 1.05, "Sn127–O95": 2.83, "Sn127–Br128": 3.44}, "angles_deg": {"O115–H118–Br128": 155, "Sn127–Br128–H118": 46, "H118–O115–Sn127": 94, "Br128–Sn127–O115": 57}, "stiff_vibrations_per_cm": [2326], "bonded_neighbours_Å": {"O95": "Hf97 2.08, Hf108 2.11, Hf101 2.21", "O115": "H118 1.05, Sn127 2.21, Hf108 2.24, Hf92 2.28", "H118": "O115 1.05", "Sn127": "O121 2.03, O115 2.21, Br129 2.46, Br131 2.57, Br130 2.64", "Br128": "none"}, "bader_charges_e": {"O95": -1.32, "O115": -1.33, "H118": 0.6, "Sn127": 2.01, "Br128": -0.69}, "gap_eV": {"r²SCAN+rVV10": 1.7, "HSE06-D3(BJ)": 2.41}, "dipole_e_Å": -0.66, "other_bonds_since_the_reactants": "Hf101–Br130, Hf108–Br131 and O121–Sn127 formed"}, {"state": "intermediate 1", "is": "a minimum", "energy_eV": -2.05, "lengths_Å": {"H118–Br128": 3.86, "Sn127–O115": 2.33, "O115–H118": 0.97, "Sn127–O95": 2.12, "Sn127–Br128": 5.81}, "stiff_vibrations_per_cm": [3692], "bonded_neighbours_Å": {"O95": "Sn127 2.12, Hf97 2.21, Hf108 2.21, Hf101 2.34", "O115": "H118 0.97, Hf92 2.28, Hf108 2.35, Sn127 2.33", "H118": "O115 0.97", "Sn127": "O121 2.04, O95 2.12, O115 2.33, Br129 2.48, Br130 2.56, Br131 2.63", "Br128": "Hf106 2.65"}, "bader_charges_e": {"O95": -1.32, "O115": -1.33, "H118": 0.65, "Sn127": 2.08, "Br128": -0.66}, "gap_eV": {"r²SCAN+rVV10": 2.44, "HSE06-D3(BJ)": 3.19}, "dipole_e_Å": -0.44, "other_bonds_since_the_reactants": "Hf101–Br130, Hf106–Br128, Hf108–Br131 and O121–Sn127 formed"}, {"state": "saddle 2", "is": "a saddle", "energy_eV": -0.89, "lengths_Å": {"H118–Br128": 1.46, "Sn127–O115": 2.11, "O115–H118": 1.94, "Sn127–O95": 2.21, "Sn127–Br128": 4.43}, "angles_deg": {"O115–H118–Br128": 168, "Sn127–Br128–H118": 25, "H118–O115–Sn127": 103, "Br128–Sn127–O115": 47}, "stiff_vibrations_per_cm": [2197], "bonded_neighbours_Å": {"O95": "Hf97 2.16, Hf108 2.22, Hf101 2.27, Sn127 2.21", "O115": "Sn127 2.11, Hf92 2.13, Hf108 2.27", "H118": "Br128 1.46", "Sn127": "O121 2.04, O115 2.11, O95 2.21, Br129 2.48, Br131 2.64, Br130 2.65", "Br128": "H118 1.46"}, "bader_charges_e": {"O95": -1.33, "O115": -1.3, "H118": 0.22, "Sn127": 2.12, "Br128": -0.24}, "gap_eV": {"r²SCAN+rVV10": 3.45, "HSE06-D3(BJ)": 4.31}, "dipole_e_Å": -0.45, "other_bonds_since_the_reactants": "Hf101–Br130, Hf108–Br131 and O121–Sn127 formed"}, {"state": "the path's end", "is": "a minimum", "energy_eV": -1.14, "lengths_Å": {"H118–Br128": 1.44, "Sn127–O115": 2.07, "O115–H118": 3.56, "Sn127–O95": 2.24, "Sn127–Br128": 5.58}, "stiff_vibrations_per_cm": [2481], "bonded_neighbours_Å": {"O95": "Hf97 2.15, Hf108 2.23, Hf101 2.24, Sn127 2.24", "O115": "Sn127 2.07, Hf92 2.09, Hf108 2.20", "H118": "Br128 1.44", "Sn127": "O121 2.04, O115 2.07, O95 2.24, Br129 2.51, Br131 2.63, Br130 2.65", "Br128": "H118 1.44, Hf106 3.05"}, "bader_charges_e": {"O95": -1.33, "O115": -1.29, "H118": 0.18, "Sn127": 2.12, "Br128": -0.14}, "gap_eV": {"r²SCAN+rVV10": 3.36, "HSE06-D3(BJ)": 4.18}, "dipole_e_Å": -0.26, "other_bonds_since_the_reactants": "Hf101–Br130, Hf106–Br128, Hf108–Br131 and O121–Sn127 formed"}, {"state": "the surface after the step", "is": "a minimum", "lengths_Å": {"Sn127–O115": 2.08, "Sn127–O95": 2.26}, "bonded_neighbours_Å": {"O95": "Hf97 2.15, Hf108 2.22, Hf101 2.23, Sn127 2.26", "O115": "Sn127 2.08, Hf92 2.09, Hf108 2.20", "Sn127": "O121 2.05, O115 2.08, O95 2.26, Br129 2.48, Br131 2.64, Br130 2.65"}, "bader_charges_e": {"O95": -1.33, "O115": -1.29, "Sn127": 2.12}, "gap_eV": {"r²SCAN+rVV10": 3.46, "HSE06-D3(BJ)": 4.28}, "band_edges_from_the_vacuum_eV": {"r²SCAN+rVV10": {"highest_filled": -7.34, "lowest_empty": -3.88}, "HSE06-D3(BJ)": {"highest_filled": -7.9, "lowest_empty": -3.62}}, "dipole_e_Å": -0.4, "other_bonds_since_the_reactants": "Hf101–Br130, Hf108–Br131 and O121–Sn127 formed"}, {"state": "the leaving gas", "is": "a molecule of HBr", "lengths_Å": {"H118–Br128": 1.42}, "stiff_vibrations_per_cm": [2647], "bonded_neighbours_Å": {"H118": "Br128 1.42", "Br128": "H118 1.42"}, "bader_charges_e": {"H118": 0.13, "Br128": -0.13}, "homo_lumo_gap_eV": {"r²SCAN+rVV10": 6.78, "HSE06-D3(BJ)": 7.31}}]}, "structures": {"about": "Positions in Å of the reacting groups and the atoms that hold them, with the vacuum along +z. The slab is periodic in its plane, so two bonded atoms may be printed a cell apart. The minima and saddles are r²SCAN+rVV10's.", "the path's start": "Hf92 7.75 5.36 14.46; O95 6.30 8.77 15.00; Hf97 8.25 9.32 14.73; Hf101 5.13 10.59 14.89; Hf106 10.61 3.48 15.02; Hf108 4.98 7.15 15.12; O115 6.75 6.30 16.03; H118 6.88 5.97 16.94; O121 8.21 9.25 16.95; Sn127 6.88 8.73 18.43; Br128 8.32 6.66 18.85; Br129 7.27 9.67 20.69; Br130 5.57 10.86 17.73; Br131 4.72 7.34 18.13", "saddle 1": "Hf92 7.76 5.37 14.47; O95 6.31 8.72 15.08; Hf97 8.28 9.30 14.71; Hf101 5.14 10.60 14.93; Hf106 10.61 3.48 15.05; Hf108 4.90 7.14 15.05; O115 6.69 6.41 16.19; H118 6.71 5.61 16.87; O121 8.28 8.73 16.79; Sn127 6.68 7.94 17.78; Br128 7.37 4.63 18.38; Br129 7.69 8.02 20.02; Br130 5.71 10.40 17.79; Br131 4.26 7.10 17.95", "saddle 2": "Hf92 7.72 5.42 14.56; O95 6.35 8.75 15.29; Hf97 8.34 9.33 14.69; Hf101 5.14 10.63 14.94; Hf106 10.60 3.50 15.05; Hf108 4.90 7.08 15.08; O115 6.76 6.39 16.19; H118 7.45 5.05 17.42; O121 8.36 9.08 16.82; Sn127 6.65 8.12 17.39; Br128 8.20 4.04 18.15; Br129 7.63 7.52 19.59; Br130 5.63 10.53 17.81; Br131 4.24 7.15 17.86", "the path's end": "Hf92 7.71 5.42 14.56; O95 6.36 8.76 15.28; Hf97 8.34 9.34 14.69; Hf101 5.15 10.62 14.93; Hf106 10.60 3.50 15.10; Hf108 4.91 7.08 15.07; O115 6.72 6.40 16.12; H118 9.13 4.74 18.14; O121 8.37 9.06 16.82; Sn127 6.69 8.04 17.37; Br128 9.97 3.58 18.09; Br129 7.90 7.06 19.34; Br130 5.71 10.44 17.89; Br131 4.28 7.13 17.91"}, "notes_on_the_results": {"doubts": ["Off the path, the search met a minimum at -1.95 eV in r²SCAN+rVV10, in which bonds have already changed (H118–O121 formed, and O115–H118 parted). So there may be an easier way, and no value counts from it.", "The barrier counts from a well 0.32 eV below the whole adsorbed gas, in which a ligand has passed to the surface (Hf106–Br128 formed). It isn't that of a direct exchange."]}, "run_times": ["search for the step's paths with the learned potential PET-MAD and D3(BJ) (131 atoms): 2,869 s on 16 vCPUs (Intel Xeon).", "first guesses at the step's saddles with the learned potential PET-MAD and D3(BJ) (131 atoms): 537 s on 16 vCPUs (AMD EPYC).", "searches for saddles and their ends with a learned potential, and not DFT, 3 runs (131 atoms): 33 to 283 s each on one shared H100.", "turning groups about their bonds, with no energies: 2 s on 4 vCPUs (Intel Xeon).", "relaxations with a learned potential, and not DFT, 2 runs (129 to 131 atoms): 46 to 51 s each on one shared H100.", "checks of the proposed structures with the learned potential PET-MAD and D3(BJ), 2 runs (131 atoms): 43 to 1,501 s each on 8 vCPUs (AMD EPYC, Intel Xeon).", "r²SCAN+rVV10 relaxation in VASP, with the learned potential PET-MAD choosing the steps (126 atoms): 1,140 s on 16 vCPUs (Intel Xeon).", "r²SCAN+rVV10 single point in VASP, after a rough start in RPBE, 15 runs (126 to 131 atoms): 353 to 3,353 s each on 32 vCPUs (AMD EPYC, Intel Xeon).", "r²SCAN+rVV10 relaxation of a molecule in VASP, with the learned potential PET-MAD choosing the steps, 2 runs (2 to 5 atoms): 88 to 158 s each on 8 vCPUs (AMD EPYC).", "r²SCAN+rVV10 single point of a molecule in VASP, after a rough start in RPBE, 2 runs (2 to 5 atoms): 114 to 812 s each on 8 vCPUs (AMD EPYC).", "r²SCAN+rVV10 search for saddles and their ends in VASP, with the learned potential PET-MAD choosing the steps (131 atoms): 12,237 s on 32 vCPUs (Intel Xeon).", "r²SCAN+rVV10 relaxation in VASP, with the learned potential PET-MAD choosing the steps, 9 runs (129 to 131 atoms): 590 to 1,011 s each on 32 vCPUs (AMD EPYC, Intel Xeon).", "search for the lowest product with the learned potential PET-MAD and D3(BJ) (131 atoms): 441 s on 16 vCPUs (AMD EPYC).", "rev-vdW-DF2 single point in VASP, after a rough start in RPBE, 9 runs (126 to 131 atoms): 312 to 1,032 s each on 16 vCPUs (AMD EPYC, Intel Xeon).", "RPBE single point in VASP, after a rough start in RPBE, 9 runs (126 to 131 atoms): 226 to 821 s each on 16 vCPUs (AMD EPYC, Intel Xeon).", "HSE06-D3(BJ) single point in VASP, after a rough start in RPBE, 9 runs (126 to 131 atoms): 1,408 to 5,520 s each on 32 vCPUs (AMD EPYC, Intel Xeon).", "rev-vdW-DF2 single point of a molecule in VASP, after a rough start in RPBE, 2 runs (2 to 5 atoms): 30 to 2,352 s each on 8 vCPUs (AMD EPYC, Intel Xeon).", "RPBE single point of a molecule in VASP, after a rough start in RPBE, 2 runs (2 to 5 atoms): 16 to 290 s each on 8 vCPUs (AMD EPYC, Intel Xeon).", "HSE06-D3(BJ) single point of a molecule in VASP, after a rough start in RPBE, 2 runs (2 to 5 atoms): 23 to 34 s each on 8 vCPUs (AMD EPYC, Intel Xeon).", "r²SCAN+rVV10 force constants by finite differences in VASP, 8 runs (126 to 131 atoms): 6,835 to 10,728 s each on 32 vCPUs (AMD EPYC, Intel Xeon).", "r²SCAN+rVV10 force constants by finite differences in VASP, 2 runs (2 to 5 atoms): 248 to 1,155 s each on 8 vCPUs (AMD EPYC, Intel Xeon)."]}